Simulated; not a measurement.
{"what": "The passage of one Ca atom through monolayer 1H-NbS₂ with two S vacancies, one in each face and as close as they can be.", "series": ["Metals through monolayer 1H-NbS₂ with two S vacancies, one in each face and as close as they can be (the metal changes)", "Ca through openings in monolayer 1H-NbS₂ (the opening changes)", "Ca through sheets with two chalcogen vacancies, one in each face and as close as they can be (the sheet changes)"], "method": "Plane-wave PAW DFT in our DFT code, with a smooth cutoff about 330 eV, Gaussian smearing of 0.1 eV, a dipole correction and a search for lower electronic states at each minimum and top. Structures, and every value that names no other method, are from rev-vdW-DF2 on a shifted 2×2 k-mesh, at its own lattice constant. The values of r²SCAN+rVV10, RPBE are single points at those structures, and not their own minima or saddles. RPBE has no dispersion. In our tests r²SCAN+rVV10 made cells of this sheet magnetic with no guest, which is probably false and makes that method's values noisy. Each value under energies includes the change that rev-vdW-DF2 gave on a shifted 4×4 k-mesh. The periodic cell is neutral, with one guest, and the sheet free-standing, with no substrate, metal film or field. Energies are static, with no zero-point or thermal terms, and with collinear spin and no spin–orbit coupling.", "search": "The learned potential PET-MAD-S 1.6 proposed the structures: it dropped the atom on up to ten spots of each face (or of one, where they're alike) and put it at 16 random places in the sheet, all within 2.5 Å of the defect's middle, and relaxed 14 ways through, of which 2 had their minima relaxed in DFT. The minima and tops given here were then relaxed in rev-vdW-DF2, with every atom free and the cell fixed, the tops by a climbing elastic band. The atom was also dropped into the widest channel in rev-vdW-DF2 itself. The path is the lowest over all those hops, which may be joined through copies by symmetry. Hops that looked far lower than the highest weren't climbed. No path was tried on which the atom stays behind in place of one of the sheet's, so a lower route may exist.", "lab_check": "The barriers are unchecked, as we found no measured one for a metal's passage through a known opening. Against related measurements, mostly on supported sheets or bulk crystals, r²SCAN+rVV10 missed two of our marks. Taking a top under the free atom's energy plus 0.3 eV as passable, it gave 4 of 5 reported outcomes (3 of them inferred with DFT's help), but not the only one that was blocked, Au at bilayer silica. For K on graphene it gave a binding 46% (0.46 eV) stronger, and a height just over 7% lower, than those on graphite, against marks of 25% and 7%. It met our marks on 6 bond lengths in graphene's holes (1.2% off on average; 4 are EXAFS fits of N-doped carbon powders) and on adatoms' sites and magnetism (5 of 6 right, but not Co's site).", "known_errors": "The search can miss a lower path or minimum. A second one, with other random starts and twice the effort, moved 5 of 58 random cases' barriers by over 0.1 eV: one down by 0.4 eV (53%), and four up by 8 to 14%. Another learned potential led DFT to a barrier over 0.1 eV lower in 2 of 27 (by 4 to 5%), and to such a deeper minimum in 1 of 28 (by 7% of its binding). Cells about twice as large moved 10 barriers by 0.05 eV on average (1.5% of their mean, but 45% of the smallest), and their binding energies by up to 7%, though the cases that depend most on the k-mesh weren't among them. In 4 cases VASP, on the same structures, differed by up to 0.02 eV in the barrier (at most 8%) and up to 0.13 eV in the binding energy (29% of that one).", "definitions": "A minimum counts if the guest has pulled none of the sheet's atoms from its place and lies within 3.3 Å of the defect's axis, or else only where no other was found. A landing is the lowest such one that an atom dropped from that side relaxed into, which can lie within the sheet, or at which the proposed paths stopped at over 2.1 Å from the middle on that side, if the way from there has the same top. A barrier is the path's top over that landing, so it leaves out the energy to get away again afterwards. The binding energy is the free atom's and the empty sheet's, less that of the deepest minimum that counts, which needn't lie on the path. A height is over the sheet's middle plane, as that lies about the atom. The solid metal is fcc Ca.", "empty_sheet": {"cell": "Nb16S30", "unstrained_lattice_constant_A": 3.332, "faces_are_alike": true, "widest_straight_channel_radius_to_the_nuclei_A": 1.89, "cell_moment_muB": {"rev-vdW-DF2": 0.0, "r²SCAN+rVV10": 1.86, "RPBE": 0.59}, "work_function_of_the_upper_face_eV": 6.1, "about": "This is the lowest form that was found from starts near the plain cut. One whose atoms have hopped to other sites could be lower.", "largest_move_as_the_opening_relaxed_A": 0.08}, "free_atom_moment_muB": {"rev-vdW-DF2": 0.0, "r²SCAN+rVV10": 0.0, "RPBE": 0.0}, "outcome": "A trap lies on the path, out of which the atom has to climb about 3.2 eV in rev-vdW-DF2, more than the barrier from above.", "energies": {"barrier_from_above_eV": {"rev-vdW-DF2": 2.67, "r²SCAN+rVV10": 2.79, "RPBE": 2.56}, "binding_energy_eV": {"rev-vdW-DF2": 4.49, "r²SCAN+rVV10": 4.96, "RPBE": 3.98}, "top_over_the_free_atom_eV": {"rev-vdW-DF2": -1.82, "r²SCAN+rVV10": -2.17, "RPBE": -1.43}, "deepest_minimum_over_the_solid_metal_eV": {"rev-vdW-DF2": -2.63}, "top_over_the_solid_metal_eV": {"rev-vdW-DF2": 0.04}, "deepest_minimum_over_an_adatom_on_the_perfect_sheet_eV": {"rev-vdW-DF2": 0.68, "r²SCAN+rVV10": 0.37, "RPBE": 0.56}, "top_over_an_adatom_on_the_perfect_sheet_eV": {"rev-vdW-DF2": 3.35, "r²SCAN+rVV10": 3.16, "RPBE": 3.12}}, "agreement": {"barrier_from_above": "The 3 functionals span 0.23 eV (9% of rev-vdW-DF2's value), and agree on the sign.", "binding_energy": "The 3 functionals span 0.98 eV (22% of rev-vdW-DF2's value), and agree on the sign.", "top_over_the_free_atom": "The 3 functionals span 0.74 eV (41% of rev-vdW-DF2's value), and agree on the sign."}, "landing_from_above": {"height_A": 2.71, "nearest_neighbours_A": {"S": [2.69, 2.72], "Nb": [3.22, 3.25]}, "guest_hirshfeld_moment_muB": 0.0, "guest_bader_charge_e": 1.42, "largest_move_of_a_sheet_atom_A": 0.15, "cell_moment_muB": {"rev-vdW-DF2": 0.0, "r²SCAN+rVV10": 4.34, "RPBE": 1.13}, "work_function_of_the_upper_face_eV": 5.02}, "top_of_the_path": {"height_A": -1.1, "nearest_neighbours_A": {"S": [2.61, 2.65, 2.95, 2.97], "Nb": [3.18, 3.4, 3.49, 3.5]}, "guest_hirshfeld_moment_muB": 0.0, "guest_bader_charge_e": 1.42, "sheet_bonds_opened": ["Nb–S from 2.43 to 4.10 Å", "Nb–S from 2.54 to 4.69 Å", "Nb–S from 2.53 to 4.46 Å"], "sheet_bonds_made": ["Nb–S from 4.16 to 2.67 Å", "Nb–S from 4.10 to 2.50 Å", "Nb–S from 5.35 to 2.69 Å", "Nb–S from 4.16 to 2.39 Å"], "largest_move_of_a_sheet_atom_A": 2.56, "cell_moment_muB": {"rev-vdW-DF2": 0.0, "r²SCAN+rVV10": 0.88, "RPBE": 0.0}, "work_function_of_the_upper_face_eV": 5.86, "energy_of_bending_the_sheet_alone_eV": 3.28}, "lower_minimum_with_an_atom_of_the_sheet_out_of_its_place": {"under_the_deepest_that_counts_eV": 0.53, "height_A": -2.75, "from_the_axis_A": 0.88, "nearest_neighbours_A": {"S": [2.64, 2.9, 3.01], "Nb": [3.13, 3.37]}, "sheet_bonds_opened": ["Nb–S from 2.54 to 5.74 Å", "Nb–S from 2.49 to 4.39 Å"], "sheet_bonds_made": ["Nb–S from 5.22 to 2.46 Å", "Nb–S from 4.09 to 2.49 Å"]}, "path": {"about": "From above to below, in rev-vdW-DF2, without the finer mesh. Energies count from the landing from above, and the images' include the smearing's entropy.", "steps": [{"minimum_eV": 0.0, "height_A": 2.71, "nearest_neighbours_A": {"S": [2.69, 2.72], "Nb": [3.22, 3.25]}}, {"hop": "not climbed, as it looked far lower than the highest"}, {"minimum_eV": -0.49, "height_A": 2.74, "nearest_neighbours_A": {"S": [2.66, 2.75], "Nb": [3.2, 3.32]}}, {"hop": "climbed", "top_eV": 1.68, "images_height_A": [2.74, 2.66, 2.69, 2.57, 2.3, 2.05, 1.69, 1.71, 1.86], "images_eV": [-0.48, 0.34, 1.03, 1.51, 1.5, 1.44, 1.7, 0.95, -0.31], "images_cell_moment_muB": [0, 0, 0, 0, 0, 0, 0, 0, 0], "its_dips_relaxed": [{"minimum_eV": 1.42, "height_A": 2.04, "nearest_neighbours_A": {"S": [2.79, 2.79], "Nb": [3.54, 3.58, 3.59]}}]}, {"minimum_eV": -0.34, "height_A": 1.86, "nearest_neighbours_A": {"S": [2.66, 2.76, 2.77], "Nb": [3.42, 3.53]}}, {"hop": "climbed", "top_eV": 2.7, "images_height_A": [1.86, 1.76, 1.7, 1.42, 0.42, -1.1, -2.38, -2.45, -2.53], "images_eV": [-0.31, 0.55, 1.61, 1.72, 2.18, 2.73, 2.4, 2.04, 1.49], "images_cell_moment_muB": [0, 0, 0, 0, 0, 0, 0, 0, 0]}, {"minimum_eV": 1.45, "height_A": -2.53, "nearest_neighbours_A": {"S": [2.64, 2.64, 2.72, 2.73], "Nb": [3.57, 3.57]}}, {"hop": "climbed", "top_eV": 1.56, "images_height_A": [-2.53, -2.57, -2.6, -2.63, -2.65], "images_eV": [1.49, 1.59, 1.49, 1.4, 1.37], "images_cell_moment_muB": [0, 0, 0, 0, 0]}, {"minimum_eV": 1.33, "height_A": -2.65, "nearest_neighbours_A": {"S": [2.63, 2.64, 2.7, 2.72], "Nb": [3.53]}}, {"hop": "climbed", "top_eV": 1.48, "images_height_A": [-2.65, -2.69, -2.78, -2.87, -2.86, -2.8, -2.74, -2.71], "images_eV": [1.37, 1.51, 1.18, 0.75, 0.75, 0.48, 0.35, 0.01], "images_cell_moment_muB": [0, 0, 0, 0, 0, 0, 0, 0]}, {"minimum_eV": 0.0, "height_A": -2.71, "nearest_neighbours_A": {"S": [2.69, 2.72], "Nb": [3.22, 3.25]}}], "crosses_this_far_from_the_axis_A": 1.1, "higher_paths_tops_eV": [2.81]}, "structures": {"about": "Cartesian positions in Å, from rev-vdW-DF2, of the guest and of 24 of the sheet's atoms about its way.", "cell": [[13.329, 0.0, 0.0], [-6.664, 11.543, 0.0], [0.0, 0.0, 17.0]], "empty": ["Nb -1.64 0.95 0.00", "Nb -3.34 3.89 0.00", "S -1.66 2.81 1.55", "S -1.66 2.81 -1.55", "Nb 0.00 -1.89 0.00", "S 1.60 -2.84 1.55", "S 1.60 -2.84 -1.55", "Nb 1.64 0.94 0.00", "S 3.26 0.03 1.55", "S 3.26 0.03 -1.55", "Nb -0.01 3.82 0.00", "S 1.65 2.81 1.55", "S 1.65 2.81 -1.55", "Nb 3.32 -1.92 0.00", "Nb 5.05 0.94 0.00", "Nb 3.34 3.89 0.00", "S 4.98 2.88 1.55", "S 4.98 2.88 -1.55", "Nb -5.04 0.94 0.00", "S -3.26 0.03 1.55", "S -3.26 0.03 -1.55", "Nb -3.31 -1.91 0.00", "S -1.61 -2.84 1.55", "S -1.61 -2.84 -1.55"], "landing_from_above": ["Ca 0.05 0.94 2.65", "Nb -1.62 0.92 -0.13", "Nb -3.33 3.87 0.02", "S -1.63 2.78 1.56", "S -1.68 2.85 -1.58", "Nb 0.00 -1.85 -0.05", "S 1.59 -2.79 1.55", "S 1.62 -2.85 -1.56", "Nb 1.63 0.93 -0.15", "S 3.16 0.01 1.55", "S 3.31 0.01 -1.60", "Nb 0.00 3.83 -0.02", "S 1.64 2.80 1.54", "S 1.68 2.86 -1.60", "Nb 3.30 -1.92 -0.01", "Nb 4.99 0.95 0.02", "Nb 3.34 3.87 0.00", "S 4.98 2.87 1.58", "S 5.01 2.88 -1.52", "Nb -5.01 0.95 0.03", "S -3.17 0.01 1.54", "S -3.31 0.01 -1.59", "Nb -3.32 -1.92 -0.01", "S -1.60 -2.79 1.55", "S -1.61 -2.85 -1.56"], "top_of_the_path": ["Ca 0.55 0.82 -1.43", "Nb -2.73 1.21 -0.32", "Nb -3.36 3.98 0.19", "S -1.65 2.67 1.45", "S -1.51 2.96 -1.56", "Nb -0.26 -2.28 -0.29", "S 1.57 -2.64 1.25", "S 1.42 -3.15 -1.84", "Nb 3.71 1.15 -1.49", "S 2.91 0.20 0.55", "S 2.79 -0.59 -2.74", "Nb 0.06 3.94 0.08", "S 1.55 2.80 1.57", "S 2.04 2.94 -1.67", "Nb 3.18 -2.02 -0.58", "Nb 5.13 1.26 0.88", "Nb 3.27 3.99 0.36", "S 5.00 3.23 2.14", "S 5.11 3.02 -1.01", "Nb -5.33 1.08 0.53", "S -3.40 -0.04 1.63", "S -1.69 -0.59 -1.45", "Nb -3.40 -1.91 -0.10", "S -1.72 -2.78 1.56", "S -1.89 -3.36 -1.73"]}, "run_times": ["relaxation with rev-vdW-DF2 in our DFT code (3 atoms): 11 s on 8 vCPUs (AMD EPYC).", "starting structures, relaxed by the learned potential PET-MAD-S 1.6 (46 atoms): 42 s on 4 vCPUs (AMD EPYC).", "rev-vdW-DF2 relaxations in our DFT code, with searches for lower electronic states, 26 runs (46 to 47 atoms): 75 to 403 s each on 16 vCPUs (AMD EPYC, AMD EPYC 9755, Intel Xeon).", "a search for resting places and paths, by the learned potential PET-MAD-S 1.6 (47 atoms): 951 s on 8 vCPUs (AMD EPYC).", "rev-vdW-DF2 climbing elastic band in our DFT code, with a search for lower electronic states at its top, 5 runs (47 atoms): 267 to 1,324 s each on 16 vCPUs (AMD EPYC, Intel Xeon).", "single points in our DFT code, with searches for lower electronic states, by rev-vdW-DF2, r²SCAN+rVV10, RPBE, 4 runs (1 to 47 atoms): 41 to 1,640 s each on 16 vCPUs (AMD EPYC, Intel Xeon).", "single points in our DFT code, with searches for lower electronic states, by rev-vdW-DF2 (46 atoms): 65 s on 16 vCPUs (Intel Xeon).", "rev-vdW-DF2 relaxation of the solid metal in our DFT code (1 atoms): 17 s on 8 vCPUs (AMD EPYC)."]}